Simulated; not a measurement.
{"series": "Interstitial Ag at the dislocations of Si", "what_changes": "the dislocation", "about": "These values are gathered from the members' own records, and the series may have further members that aren't given here. A pair of members is compared in the methods that have both. The methods disagree on it if two put it in opposite orders, each by more than any stated margin, and it's otherwise too close to tell if one is within that margin. Signs are counted likewise. A percentage is null where the mean size is within the margin. Agreement between methods doesn't show that they're right.", "quantities": [{"quantity": "the binding energy at the best place found, with the Fermi level at mid-gap unless a note says otherwise, in eV (positive for attraction)", "methods_and_checks": ["Plane-wave PAW DFT, on periodic arrays of dislocations 1 to 4 nm apart. r²SCAN relaxed the structures, and the other methods are single points. This kind of calculation missed its small check against measurements. In Si, r²SCAN binds neutral O 44% and neutral B 90% more strongly than measured, and neutral Au 53% more weakly, though measurements average over sites. A weaker check of sites, mostly against images of nitride alloys, passed with 9 of 10: in eight cases in GaN, AlN and diamond (four from one experiment) r²SCAN puts the solute on the observed side of the core, as its size alone would, and in GaN it picks the dislocation that gathers more Al, but not the one that gathers more Mg. Binding energies in other hosts, and the charge levels, are unchecked."], "members": [{"member": "30° Shockley partial", "note": "Its charge is +1 at the core and +1 in the perfect crystal.", "r²SCAN": 1.33, "HSE06": 1.33, "dielectric-dependent r²SCAN hybrid": 1.33}, {"member": "90° Shockley partial (double period)", "note": "Its charge is +1 at the core and +1 in the perfect crystal.", "r²SCAN": 1.01, "HSE06": 1.0, "dielectric-dependent r²SCAN hybrid": 1.01}, {"member": "90° Shockley partial (single period)", "note": "Its charge is +1 at the core and +1 in the perfect crystal. Its record lists doubts.", "r²SCAN": 0.99, "HSE06": 1.0, "dielectric-dependent r²SCAN hybrid": 0.99}, {"member": "Frank partial of interstitial type", "note": "Its charge is +1 at the core and +1 in the perfect crystal.", "r²SCAN": 1.05, "HSE06": 0.94, "dielectric-dependent r²SCAN hybrid": 1.01}, {"member": "Frank partial of vacancy type", "note": "Its charge is 0 at the core and +1 in the perfect crystal.", "r²SCAN": 1.3, "HSE06": 1.14, "dielectric-dependent r²SCAN hybrid": 1.26}, {"member": "perfect 60° dislocation (glide set)", "note": "Its charge is +1 at the core and +1 in the perfect crystal. In r²SCAN the clean cell would itself take up charge at that Fermi level, so the neutral line isn't the true reference there.", "r²SCAN": 1.43, "HSE06": 1.43, "dielectric-dependent r²SCAN hybrid": 1.43}, {"member": "Lomer edge dislocation", "note": "Its charge is +1 at the core and +1 in the perfect crystal. Its record lists doubts.", "r²SCAN": 1.28, "HSE06": 1.27, "dielectric-dependent r²SCAN hybrid": 1.28}, {"member": "perfect screw dislocation (glide set)", "note": "Its charge is +1 at the core and +1 in the perfect crystal. Its record lists doubts.", "r²SCAN": 1.49, "HSE06": 1.44, "dielectric-dependent r²SCAN hybrid": 1.48}], "agreement": {"margin": 0.03, "all methods": {"on_each_member's_sign": {"agree": 8, "disagree": 0}, "on_each_pair's_order": {"agree": 22, "disagree": 2, "too_close_to_tell": 4}}, "HSE06 against r²SCAN": {"on_each_member's_sign": {"agree": 8, "disagree": 0}, "on_each_pair's_order": {"agree": 22, "disagree": 2, "too_close_to_tell": 4}, "mean_difference": -0.0413, "mean_absolute_difference_as_percent_of_the_mean_size": 3.5, "mean_absolute_difference_in_changes_between_members_as_percent_of_their_mean_size": 29.3}, "dielectric-dependent r²SCAN hybrid against r²SCAN": {"on_each_member's_sign": {"agree": 8, "disagree": 0}, "on_each_pair's_order": {"agree": 23, "disagree": 0, "too_close_to_tell": 5}, "mean_difference": -0.0113, "mean_absolute_difference_as_percent_of_the_mean_size": 0.9, "mean_absolute_difference_in_changes_between_members_as_percent_of_their_mean_size": 7.9}}}]}